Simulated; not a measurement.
{"formula": "Mg(HSeO3)2", "space_group": "P2_1/c", "property": "Seebeck coefficient against doping and temperature", "of": {"carriers": "holes"}, "method": {"name": "Boltzmann equation at a constant relaxation time, on r²SCAN's bands with spin–orbit coupling", "program": "The DFT code and BoltzTraP2 26.3.1", "known_error": "In our only tests with gaps over 1 eV in r²SCAN, on three oxides and TiCoSb, whose gaps reach 2.2 eV, it fell short of all 14 measured coefficients, typically by a third. Our checks add no k-points between the lines that a note describes, so a value can occasionally be off by several times what they show, above all where many bands cross near an edge, as in a supercell."}, "notes": ["Each mass is that of one parabolic band with as many holes and the same conductivity or Seebeck coefficient.", "The values without an axis are for grains of all orientations side by side. In so low a symmetry the axes are the conductivity's principal ones, which are found anew at each doping and temperature.", "While one sign of carrier conducts, the coefficient depends on how the relaxation time changes with energy, and not on its length. The second set of values has scattering in proportion to the density of states, which in doped crystals missed measurements by more, nearly always falling short, and sometimes had the wrong sign.", "Doping only moves the Fermi level in the static crystal's bands, which is crude at 10²¹ per cm³. Phonon drag and polarons are left out, and whether the crystal can be so doped or so heated isn't calculated.", "The remaining notes are on the crystal's structure and ground state.", "The gap in r²SCAN is typically 20 to 30% too narrow, by our tests."], "caution": "Some of these results are doubtful; see the notes after them.", "values": {"net_doping_per_cm3": [1e+18, 1e+19, 1e+20, 1e+21], "seebeck_coefficient_microvolt_per_K": {"300 K": [783, 584, 386, 186], "600 K": [814, 616, 417, 215], "900 K": [836, 637, 438, 238]}, "seebeck_coefficient_with_scattering_by_density_of_states_microvolt_per_K": {"300 K": [763, 565, 367, 172], "600 K": [814, 615, 417, 217], "900 K": [846, 647, 449, 250]}, "seebeck_coefficient_by_axis_microvolt_per_K": {"best conducting": {"300 K": [790, 592, 394, 193], "600 K": [817, 619, 420, 218], "900 K": [832, 634, 435, 234]}, "second": {"300 K": [766, 568, 369, 169], "600 K": [801, 603, 404, 202], "900 K": [829, 631, 432, 233]}, "third": {"300 K": [790, 591, 393, 195], "600 K": [830, 631, 433, 232], "900 K": [863, 665, 466, 267]}}, "conductivity_over_relaxation_time_1e18_per_ohm_m_s": {"300 K": [0.0034, 0.034, 0.33, 3.1], "600 K": [0.0022, 0.022, 0.22, 2.1], "900 K": [0.0016, 0.016, 0.16, 1.5]}, "conductivity_over_relaxation_time_by_axis_1e18_per_ohm_m_s": {"best conducting": {"300 K": [0.0059, 0.059, 0.59, 5.6], "600 K": [0.0041, 0.041, 0.4, 3.8], "900 K": [0.003, 0.03, 0.29, 2.8]}, "second": {"300 K": [0.0032, 0.032, 0.31, 2.8], "600 K": [0.0018, 0.018, 0.18, 1.7], "900 K": [0.0013, 0.013, 0.13, 1.2]}, "third": {"300 K": [0.0011, 0.011, 0.1, 1.0], "600 K": [0.00076, 0.0076, 0.076, 0.72], "900 K": [0.00061, 0.0061, 0.061, 0.58]}}, "fermi_level_below_the_valence_band_top_eV": {"300 K": [-0.18, -0.12, -0.06, 0.0], "600 K": [-0.41, -0.29, -0.17, -0.05], "900 K": [-0.66, -0.48, -0.3, -0.11]}, "conductivity_mass_in_electron_masses": {"300 K": [8.4, 8.4, 8.4, 8.9], "600 K": [13, 13, 13, 14], "900 K": [17, 17, 18, 19]}, "seebeck_mass_in_electron_masses": {"300 K": [9.4, 9.4, 9.3, 8.5], "600 K": [6.0, 6.0, 6.0, 5.5], "900 K": [4.7, 4.7, 4.7, 4.4]}, "highest_power_factor_over_relaxation_time_1e10_W_per_m_K2_s": {"300 K": 11, "600 K": 9.6, "900 K": 8.5}, "doping_at_that_power_factor_per_cm3": {"300 K": 1e+21, "600 K": 1e+21, "900 K": 1e+21}, "seebeck_coefficient_at_that_power_factor_microvolt_per_K": {"300 K": 190, "600 K": 215, "900 K": 238}, "gap_of_these_bands_eV": 4.88}, "structure": {"cell": {"a": 5.575, "b": 5.259, "c": 10.552, "beta": 120.9}, "sites": [["Mg", "2a", 0, 0, 0], ["H", "4e", 0.2968, 0.0394, 0.5273], ["Se", "4e", 0.3226, 0.6824, 0.3348], ["O", "4e", 0.1745, 0.5753, 0.7202], ["O", "4e", 0.2572, 0.7527, 0.9714], ["O", "4e", 0.3141, 0.2165, 0.5677]], "relaxed_in": "r²SCAN", "starting_structure": "a calculated one from the Materials Project"}, "ground_state": {"method": "r²SCAN", "program": "dft", "energy_above_hull_meV_per_atom": 0, "magnetic_order": "none"}, "notes_on_the_results": {"notes": ["The holes are so heavy that they may hop rather than move in bands, which the calculation assumes.", "The bands have a gap of 4.88 eV, against a gap of 4.89 eV without spin–orbit coupling.", "Within 0.3 eV of their top, the valence bands have maxima at the zone-boundary point k = (0.5, 0.5, 0) (one valley, shared by 2 bands) and at the zone-boundary point k = (0.5, 0, 0) (one valley, 0.26 eV lower). Here k is in the reciprocal axes of the conventional cell. Valleys with a barrier of under 15 meV between them count as one. Where two bands cross, the interpolation can make the crossing look like a valley.", "The sums count the calculated bands' states within 1.2 eV of the band edges, with BoltzTraP2's limit on the Fermi function's argument (fd._FD_XMAX) set to 60. For the second set, our script finds the mean squared velocity at each energy in bins of 0.005 meV, on up to eight randomly shifted k-meshes.", "BoltzTraP2 interpolated the bands from 411 k-points that symmetry leaves distinct, and misses further points near the edges by about 1 meV. The crystal's lattice planes lie up to 9.1 Å apart, so each k-point near a band edge was put on a line of 12 across the zone, at right angles to those planes. As a check, the sums were repeated with lines of half as many, and with a Fourier series that is smoother from one line to the next, each time with other random shifts. That changes the given tables of Seebeck coefficients and conductivities by 2% or less, with a coefficient's size taken as at least 86 μV/K and at most 500.", "The highest power factor is sought among the dopings of 10¹⁷ to 10²¹ per cm³ that give the coefficient the carriers' own sign, and leave the Fermi level within 0.5 eV of the gap. At 600 and 900 K it is still rising at one of those limits."]}, "run_times": {"this_property": ["r²SCAN+SOC single point with band energies, 2 runs (22 atoms, 36 k-points): 44 s (bands at 48 k-points) and 73 s (bands at 98 k-points) on 16 vCPUs (Intel Xeon).", "r²SCAN+SOC single point with band energies, 2 runs (22 atoms, 36 k-points): 98 s (bands at 156 k-points) and 2.5 min (bands at 155 k-points) on 16 vCPUs (Intel Xeon).", "BoltzTraP2, band interpolation and Boltzmann transport, 3 runs (22 atoms, 17 bands): from 29 s (411 irreducible k-points) to 33 s (210 irreducible k-points) on 4 vCPUs (AMD EPYC), summing to 92 s.", "BoltzTraP2, band interpolation and search for valleys (22 atoms, 17 bands, 106 irreducible k-points): 2 s on 4 vCPUs (AMD EPYC).", "Together these used 1.7 vCPU-hours."]}}